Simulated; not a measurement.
{"formula": "Sc6Sn2CN", "space_group": "P4/mmm", "property": "Mössbauer parameters", "of": {"nucleus": "119Sn"}, "method": {"name": "r²SCAN", "program": "dft", "known_error": "In our tests its isomer shifts missed 27 measured ones by 0.12 mm/s on average, and its splittings were typically a quarter off, and too large for tin(II)."}, "notes": ["The parameters are for atoms at rest. Velocities are for the γ ray of 23.87 keV. The splitting has the sign of eQVzz, for the excited level's tabulated quadrupole moment Q of −132 mb (Stone, IAEA, INDC(NDS)-0833, 2021).", "The isomer shift is against CaSnO₃ or SnO₂, from the density at the nucleus by a straight line that is fitted to the measured shifts of 27 sites. How well it ranks similar crystals hasn't been tested.", "Spin–orbit coupling is left out, which can move the gradients at and beside Sn. In our tests it moved some heavy elements' by next to nothing, and Bi's in Bi₂Se₃ by over half."], "values": {"sites": {"Sn": {"isomer_shift_mm_per_s": 1.59, "quadrupole_splitting_mm_per_s": 0.01, "Vzz_1e21_V_per_m2": -0.09, "asymmetry": 0, "Vzz_axis": "along c"}}}, "structure": {"cell": {"a": 4.483, "c": 8.963}, "sites": [["Sc", "2e", 0, 0.5, 0.5], ["Sc", "2f", 0, 0.5, 0], ["Sc", "2g", 0, 0, 0.2519], ["Sn", "2h", 0.5, 0.5, 0.2508], ["C", "1a", 0, 0, 0], ["N", "1b", 0, 0, 0.5]], "relaxed_in": "r²SCAN", "starting_structure": "a calculated one from the Alexandria database"}, "ground_state": {"method": "r²SCAN", "program": "dft", "energy_above_hull_meV_per_atom": 0, "magnetic_order": "none"}, "notes_on_the_results": {"notes": ["By Löwdin's projections, Sn's valence shell holds 1.39 s and 3.49 p electrons, of which the p orbital along the axis of Vzz holds 1.16 electrons, and the two across it 1.16 each on average. These counts move charge from anions to cations, so they compare only between sites with like neighbours, and to about 0.03 electron. In our tests an imbalance of under 0.2 electron followed the gradient poorly. In a few test crystals an s electron was worth about +3.6 mm/s of shift, and a p electron −0.4."]}, "run_times": {"this_property": ["r²SCAN single point with electric field gradients (10 atoms, 2,250 k-points): 21 s on 16 vCPUs (AMD EPYC).", "r²SCAN single point with electric field gradients (10 atoms, 980 k-points): 22 s on 4 vCPUs (AMD EPYC).", "r²SCAN single point (10 atoms, 486 k-points): 24 s on 4 vCPUs (AMD EPYC).", "Together these used 8.7 vCPU-minutes."]}}